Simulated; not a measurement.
{"material": "amorphous SiO₂/largely crystalline HfO₂ with an oxide layer of 75% Tc and 25% Ge", "family": "dipole layers between amorphous silica and largely crystalline hafnia", "design": {"dopant": "Ge", "codopant": "Tc", "share": 75}, "added_cations_1e14_per_cm2": {"Ge": 1.81, "Tc": 5.44}, "method": "Learned potentials made this structure. NEP89 quenched the two films, and PET-MAD relaxed them, and then, with every mass set to 25 u, melted the middle of the stack at 5000 K, held it at 3200 K for 4.5 ps, cooled it to 1400 K in 9 ps and then to 100 K, and relaxed it. r²SCAN at 500 eV (PAW, Γ point, dipole correction) then relaxed it for up to 12 steps, towards 0.12 eV/Å. Atoms tagged 0 stayed where the potentials put them, and those tagged 2 moved as one body. The undoped stacks' and crystalline oxides' values were calculated beforehand in the DFT code, with the same PAW files. A threshold shift is the vacuum step of a blank, which is the same stack with a layer of HfO₂, less this stack's. In trials with Tc alone, no chain of bonds joined the silica to the hafnia in 8 of 11 cells. The shift of such a cell is that of two separate faces with the oxide between them, and not of a bonded gate stack.", "check_against_measurements": "This method missed its check: for six elements, differences between mean shifts were 0.32 V off, where 0.25 was allowed and predicting no change gives 0.44. That supports a large change's direction, and not its size. The other quantities are unchecked. No measured shift was compared for Ge. No measured shift was compared for Tc.", "limits": "There is no silicon channel, gate metal or fixed charge, and the layer was put at the interface by hand. The potentials have no explicit long-range electrostatics. PET-MAD's energies favour large dipoles more than r²SCAN's do, so it probably exaggerates differences between layers. The slab's free faces can set its gap. The melt's height is fixed by an assumed volume for each oxide, which the added thickness mostly repeats.", "note": "This is one small glass. Its step scatters from glass to glass by 0.6 to 1.2 V, depending on the layer, so only the mean of many is a prediction. A state's shares are as the DFT code divides it among the atoms, and another division would give other shares.", "zero_of_the_shifts": "The blank only adds HfO₂ to HfO₂, which should shift nothing, yet its vacuum step lies 0.26 ± 0.05 V from that of the stack with no layer, for an unknown cause. So the zero of these shifts is unsure by about that much, and those from the blank were mostly more negative than the measured ones.", "left_out_of_the_mean_because": "the gap was under 0.2 eV", "r2SCAN": {"vacuum_step_hafnia_less_silica_eV": -3.756, "slab_gap_eV": 0.042, "highest_filled_state_shares": {"O": 0.95, "Si": 0.05, "Hf": 0.0, "Tc": 0.0, "Ge": 0.0}, "lowest_empty_state_shares": {"O": 0.48, "Si": 0.0, "Hf": 0.03, "Tc": 0.49, "Ge": 0.0}, "threshold_shift_V": 2.13, "largest_force_left_eV_per_angstrom": 0.311, "dopants": {"Ge": {"effective_coordination_number": 3.94, "oxygen_bond_angstrom": 1.759, "share_of_its_oxygens_on_Si": 0.0, "share_of_its_oxygens_on_Hf": 1.0}, "Tc": {"effective_coordination_number": 3.93, "oxygen_bond_angstrom": 1.721, "share_of_its_oxygens_on_Si": 0.16, "share_of_its_oxygens_on_Hf": 0.36}}, "Si_O_Si_bridges": 45, "oxygens_on_one_Si": 7, "O_O_bonds": 0}, "structure_from_the_learned_potentials": {"cell_angstrom": [10.5, 10.5, 32.0], "elements": "O Si O O O O O O O O O O O Si Si Si O O Si Si O O O O Si Si O Si Si O Si O Si O O O O Si O Si Si O O O Si O O O O O Si O O O O O O O Si O Si O Si O O Si Si Si Si O O O O Hf O O O Hf O O O Hf O O Hf O O Hf Hf O O Hf O O O O Hf O O O O Hf Hf O Hf O Hf Hf O Hf O O O Hf O O Hf O O Hf O O O Hf Hf O Hf O O O O Hf Hf O O Hf O O O O O Hf O O O Tc Tc O O Ge O O O O Tc O Tc Tc O O O O Tc O O O O O O O O O O O Ge O O", "tags": "100110001110111100110010000011100110110001111101011010011110000111001100121121222111221122211111122121222221211212221121221121112212211221112221111111111111111111111111111111111", "positions_angstrom": [[7.645, 9.132, 12.235], [8.002, 7.991, 6.278], [7.133, 3.147, 7.649], [7.836, 6.645, 9.725], [0.976, 6.575, 10.749], [8.863, 3.274, 5.741], [6.727, 7.056, 5.891], [1.797, 2.548, 8.728], [9.626, 7.34, 12.542], [3.039, 7.932, 10.175], [4.955, 7.031, 15.345], [3.029, 1.208, 6.814], [1.026, 9.065, 11.765], [6.134, 9.77, 12.287], [10.406, 2.043, 12.037], [4.534, 6.168, 16.644], [7.755, 9.486, 5.616], [6.931, 1.698, 5.392], [4.753, 5.346, 11.845], [5.658, 7.501, 13.959], [6.109, 5.636, 8.024], [7.339, 0.576, 7.752], [0.058, 2.888, 10.666], [2.779, 5.827, 8.629], [5.842, 5.8, 6.437], [6.678, 1.872, 8.519], [9.803, 2.257, 8.196], [6.895, 0.259, 6.193], [4.21, 9.04, 9.86], [5.592, 10.159, 18.71], [0.099, 7.834, 11.306], [10.271, 7.116, 8.409], [10.006, 3.238, 6.878], [3.083, 10.32, 10.58], [4.916, 4.098, 12.878], [5.298, 10.439, 6.196], [5.801, 5.362, 10.616], [7.424, 1.845, 11.644], [10.113, 4.796, 7.324], [2.876, 5.554, 7.03], [8.895, 7.682, 9.067], [7.169, 1.923, 10.053], [8.943, 1.367, 12.026], [5.432, 9.086, 13.608], [8.433, 8.175, 13.259], [1.177, 1.065, 12.224], [8.03, 8.326, 7.862], [3.27, 5.436, 11.188], [1.516, 6.285, 6.445], [2.34, 2.639, 14.749], [1.584, 10.424, 11.058], [4.183, 9.732, 8.361], [6.372, 0.875, 12.408], [0.881, 2.665, 6.229], [4.234, 6.1, 6.306], [9.555, 8.524, 10.258], [7.295, 7.299, 14.027], [5.355, 9.533, 10.941], [2.512, 6.429, 10.137], [3.01, 3.944, 6.836], [10.464, 6.344, 6.985], [6.355, 4.455, 5.621], [4.367, 0.51, 7.399], [10.458, 3.128, 13.308], [0.593, 0.461, 9.822], [6.227, 6.422, 9.444], [2.219, 2.569, 7.148], [7.271, 3.165, 6.036], [0.419, 1.999, 9.343], [5.333, 7.734, 9.371], [9.401, 7.14, 5.979], [5.075, 1.674, 8.302], [9.167, 6.847, 20.493], [9.09, 10.111, 26.18], [3.918, 1.957, 22.925], [0.36, 7.491, 22.953], [5.59, 8.647, 24.787], [9.021, 6.186, 22.481], [2.09, 0.87, 24.6], [2.09, 3.395, 24.789], [7.34, 0.904, 26.556], [1.493, 4.629, 17.764], [0.929, 2.455, 17.515], [8.629, 2.294, 18.262], [7.339, 7.528, 25.077], [3.838, 6.155, 26.548], [4.819, 9.856, 21.509], [4.625, 3.398, 17.093], [2.09, 10.112, 26.182], [3.841, 8.963, 26.608], [9.088, 0.864, 24.597], [5.73, 0.997, 22.294], [2.981, 5.704, 20.379], [0.152, 6.95, 15.343], [3.68, 1.183, 17.487], [7.546, 4.853, 19.476], [5.692, 8.395, 22.426], [3.84, 0.905, 26.552], [2.09, 8.645, 24.789], [3.771, 7.523, 22.979], [5.59, 6.121, 24.595], [2.068, 1.277, 22.526], [3.84, 2.28, 25.081], [9.09, 3.39, 24.792], [5.59, 4.864, 26.177], [7.337, 3.714, 26.607], [3.838, 7.531, 25.078], [2.775, 7.362, 19.161], [7.339, 8.962, 26.604], [5.794, 5.149, 22.506], [9.331, 5.9, 17.68], [0.341, 3.712, 26.607], [7.032, 4.834, 14.662], [5.591, 10.113, 26.18], [9.091, 8.642, 24.789], [0.337, 6.153, 26.557], [8.779, 0.936, 22.358], [9.573, 8.537, 17.276], [9.093, 6.114, 24.596], [3.615, 3.711, 20.616], [2.084, 6.119, 24.598], [3.84, 3.714, 26.606], [0.339, 4.991, 22.118], [2.301, 6.238, 22.341], [0.339, 7.525, 25.082], [7.74, 4.764, 22.369], [7.249, 2.82, 19.767], [5.847, 2.597, 18.43], [0.34, 8.961, 26.608], [7.339, 6.156, 26.548], [7.3, 2.15, 23.062], [2.089, 4.863, 26.18], [7.339, 2.277, 25.082], [7.471, 7.398, 23.016], [10.478, 0.25, 18.88], [0.34, 2.276, 25.081], [5.59, 3.397, 24.786], [4.237, 7.172, 17.873], [1.801, 2.829, 21.142], [0.204, 1.817, 22.977], [5.592, 0.871, 24.6], [9.09, 4.862, 26.18], [0.338, 0.902, 26.552], [0.355, 4.331, 19.382], [5.054, 2.947, 15.195], [1.233, 3.831, 14.38], [10.324, 8.539, 15.759], [5.664, 6.681, 21.353], [3.938, 1.511, 20.253], [0.628, 8.844, 21.763], [0.541, 4.397, 15.886], [1.479, 6.577, 18.038], [3.166, 3.723, 18.624], [1.3, 9.345, 15.869], [4.083, 0.328, 18.918], [3.682, 4.722, 22.508], [6.396, 3.435, 14.032], [8.348, 6.321, 18.976], [7.15, 1.144, 20.781], [9.198, 9.103, 14.412], [9.26, 2.613, 20.964], [7.055, 10.021, 22.77], [10.058, 1.409, 17.731], [3.263, 5.075, 16.47], [5.014, 6.683, 12.742], [5.604, 3.594, 21.072], [9.716, 0.67, 16.256], [5.661, 5.072, 17.097], [7.21, 3.31, 12.306], [7.441, 2.236, 14.609], [2.942, 9.504, 19.086], [1.934, 9.953, 22.01], [1.553, 7.666, 20.836], [9.695, 9.763, 21.621], [0.188, 3.636, 20.961], [2.016, 5.082, 13.621], [7.219, 7.446, 18.493]]}, "structure_after_r2SCAN": {"cell_angstrom": [10.5, 10.5, 32.0], "elements": "O Si O O O O O O O O O O O Si Si Si O O Si Si O O O O Si Si O Si Si O Si O Si O O O O Si O Si Si O O O Si O O O O O Si O O O O O O O Si O Si O Si O O Si Si Si Si O O O O Hf O O O Hf O O O Hf O O Hf O O Hf Hf O O Hf O O O O Hf O O O O Hf Hf O Hf O Hf Hf O Hf O O O Hf O O Hf O O Hf O O O Hf Hf O Hf O O O O Hf Hf O O Hf O O O O O Hf O O O Tc Tc O O Ge O O O O Tc O Tc Tc O O O O Tc O O O O O O O O O O O Ge O O", "tags": "100110001110111100110010000011100110110001111101011010011110000111001100121121222111221122211111122121222221211212221121221121112212211221112221111111111111111111111111111111111", "positions_angstrom": [[7.662, 9.264, 12.16], [8.002, 7.991, 6.278], [7.133, 3.147, 7.649], [7.848, 6.646, 9.736], [0.986, 6.637, 10.758], [8.863, 3.274, 5.741], [6.727, 7.056, 5.891], [1.797, 2.548, 8.728], [9.611, 7.423, 12.556], [3.037, 7.978, 10.15], [4.884, 7.449, 15.272], [3.029, 1.208, 6.814], [0.989, 9.135, 11.808], [6.163, 9.934, 12.169], [10.446, 2.148, 12.032], [4.44, 6.667, 16.589], [7.755, 9.486, 5.616], [6.931, 1.698, 5.392], [4.769, 5.449, 11.834], [5.643, 7.729, 13.872], [6.109, 5.636, 8.024], [7.339, 0.576, 7.752], [0.088, 2.957, 10.65], [2.779, 5.827, 8.629], [5.842, 5.8, 6.437], [6.678, 1.872, 8.519], [9.803, 2.257, 8.196], [6.895, 0.259, 6.193], [4.217, 9.088, 9.855], [5.572, 10.836, 18.712], [0.097, 7.889, 11.305], [10.271, 7.116, 8.409], [10.006, 3.238, 6.878], [3.081, 10.336, 10.63], [4.915, 4.216, 12.901], [5.298, 10.439, 6.196], [5.824, 5.368, 10.626], [7.461, 1.984, 11.621], [10.113, 4.796, 7.324], [2.876, 5.554, 7.03], [8.895, 7.682, 9.067], [7.217, 2.002, 10.037], [8.964, 1.515, 12.071], [5.401, 9.283, 13.458], [8.432, 8.322, 13.209], [1.194, 1.151, 12.24], [8.03, 8.326, 7.862], [3.286, 5.515, 11.19], [1.516, 6.285, 6.445], [2.362, 3.281, 14.855], [1.577, 10.482, 11.086], [4.183, 9.732, 8.361], [6.39, 1.025, 12.357], [0.881, 2.665, 6.229], [4.234, 6.1, 6.306], [9.554, 8.548, 10.246], [7.272, 7.523, 14.025], [5.428, 9.707, 10.798], [2.513, 6.473, 10.114], [3.01, 3.944, 6.836], [10.464, 6.344, 6.985], [6.355, 4.455, 5.621], [4.367, 0.51, 7.399], [10.512, 3.266, 13.304], [0.579, 0.503, 9.863], [6.245, 6.422, 9.44], [2.219, 2.569, 7.148], [7.271, 3.165, 6.036], [0.416, 2.028, 9.338], [5.347, 7.734, 9.451], [9.401, 7.14, 5.979], [5.075, 1.674, 8.302], [9.011, 7.592, 20.409], [8.934, 10.8, 26.083], [3.761, 2.653, 22.848], [0.221, 8.196, 22.854], [5.433, 9.336, 24.689], [8.886, 6.884, 22.38], [1.934, 1.559, 24.503], [1.934, 4.085, 24.691], [7.184, 1.593, 26.458], [1.385, 5.21, 17.58], [0.772, 3.052, 17.394], [8.491, 3.102, 18.159], [7.183, 8.218, 24.979], [3.682, 6.844, 26.45], [4.684, 10.548, 21.335], [4.519, 3.908, 17.043], [1.934, 10.802, 26.084], [3.685, 9.652, 26.51], [8.932, 1.554, 24.5], [5.577, 1.714, 22.162], [2.857, 6.371, 20.3], [1.092, 7.848, 15.047], [3.583, 1.778, 17.573], [7.402, 5.628, 19.288], [5.535, 9.101, 22.302], [3.684, 1.594, 26.454], [1.934, 9.334, 24.692], [3.626, 8.226, 22.883], [5.434, 6.81, 24.498], [1.912, 1.972, 22.423], [3.684, 2.969, 24.984], [8.934, 4.08, 24.694], [5.434, 5.553, 26.08], [7.181, 4.404, 26.509], [3.682, 8.22, 24.981], [2.64, 7.965, 19.035], [7.183, 9.652, 26.506], [5.656, 5.88, 22.4], [9.228, 6.844, 17.585], [0.185, 4.401, 26.509], [7.161, 4.94, 14.61], [5.435, 10.803, 26.083], [8.935, 9.331, 24.691], [0.181, 6.842, 26.459], [8.635, 1.643, 22.24], [10.292, 9.287, 16.973], [8.937, 6.803, 24.498], [3.495, 4.374, 20.521], [1.928, 6.808, 24.5], [3.684, 4.403, 26.509], [0.2, 5.706, 21.988], [2.16, 6.926, 22.229], [0.183, 8.214, 24.984], [7.616, 5.476, 22.172], [7.134, 3.578, 19.717], [5.724, 3.205, 18.461], [0.184, 9.651, 26.511], [7.183, 6.845, 26.45], [7.145, 2.845, 22.966], [1.933, 5.552, 26.082], [7.182, 2.966, 24.984], [7.296, 8.056, 22.92], [10.174, 0.943, 18.835], [0.184, 2.966, 24.983], [5.434, 4.086, 24.689], [4.126, 7.688, 17.804], [1.662, 3.543, 21.061], [0.057, 2.499, 22.889], [5.436, 1.56, 24.502], [8.934, 5.551, 26.083], [0.182, 1.591, 26.455], [0.191, 5.007, 19.219], [5.054, 3.308, 15.28], [1.139, 4.268, 14.29], [10.739, 9.267, 15.341], [5.512, 7.395, 21.224], [3.852, 2.186, 20.289], [0.486, 9.526, 21.635], [0.376, 5.014, 15.701], [1.379, 7.127, 17.925], [3.005, 4.322, 18.572], [1.263, 10.574, 15.05], [4.049, 0.936, 18.985], [3.574, 5.437, 22.422], [6.4, 3.596, 14.002], [8.2, 7.121, 18.876], [7.045, 1.87, 20.698], [9.217, 9.293, 14.318], [9.15, 3.317, 20.872], [6.878, 10.717, 22.663], [9.839, 2.092, 17.648], [3.16, 5.594, 16.396], [5.047, 6.796, 12.717], [5.492, 4.313, 21.002], [9.428, 1.328, 16.214], [5.555, 5.586, 17.071], [7.249, 3.444, 12.313], [7.242, 2.27, 14.61], [2.918, 10.094, 19.069], [1.777, 10.654, 21.884], [1.411, 8.332, 20.725], [9.549, 10.45, 21.544], [0.067, 4.356, 20.808], [1.807, 5.468, 13.367], [7.105, 8.295, 18.433]]}, "run_times": ["melt and quench of 2 cells with the learned potential PET-MAD, 64 runs (177 atoms): 2,318 to 9,558 s each on 4 vCPUs (AMD EPYC, Intel Xeon).", "r²SCAN relaxation, 124 runs (177 atoms): 171 to 2,116 s each on 16 vCPUs (AMD EPYC, Intel Xeon).", "HSE06 single point, 3 runs (177 atoms): 938 to 993 s each on 16 vCPUs (AMD EPYC)."]}